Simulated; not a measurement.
{"formula": "Rb2NaZnF6", "space_group": "Fm-3m", "property": "optical response and colour of a metal", "method": {"name": "r²SCAN", "program": "dft", "known_error": "In our tests on 21 metals, its reflectance near 633 nm missed the measured one by 4 percentage points in the median, but by 19 to 28 in copper, TiN and AuAl₂, and in an earlier test by 38 in VN."}, "notes": ["The spectrum is that of independent particles, without local fields or spin–orbit coupling. The free electrons' damping isn't calculated, but taken as 0.1 eV. The transitions between bands are smeared by 0.1 eV, and their lifetimes, which would smooth peaks and dips, are left out.", "A reflectance is a flat surface's at normal incidence, and the colour is that of its mirror reflection in daylight. They and ε are means over polarisations. The film is free-standing and has that mean ε, and the sunlight is AM1.5G. The sphere is far smaller than the wavelength, and a value for a range is a mean over photon energy.", "These are the figures of the magnetic order that is given, and can change much with that order. The plasma energy and colour can be far off if the moments are false.", "The lowest plasmon is taken as the first energy at which ε₁ rises through zero with an ε₂ under 2, or under 5 if that zero is sharp. The strongest peak of energy loss can lie far higher.", "The remaining notes are on the crystal's structure and ground state.", "Without a U, r²SCAN can turn an insulating oxide or halide with moments into a metal.", "r²SCAN can give a metal moments that are too large, or that the real one lacks, and can choose the wrong order."], "caution": "The crystal's structure or ground state is in some doubt; see the notes after the results.", "structure": {"cell": {"a": 8.41}, "sites": [["Rb", "8c", 0.25, 0.25, 0.25], ["Na", "4a", 0, 0, 0], ["Zn", "4b", 0.5, 0.5, 0.5], ["F", "24e", 0.2688, 0, 0]], "relaxed_in": "r²SCAN", "starting_structure": "a calculated one from the Alexandria database"}, "values": {"unscreened_plasma_energy_of_free_electrons_eV": 0.7, "lowest_plasmon_eV": 0.61, "interband_onset_eV": null, "width_of_clear_window_above_plasmon_eV": 0.24, "reflectance_percent": {"450 nm": 23, "550 nm": 8, "633 nm": 4, "650 nm": 4}, "permittivity_at_633_nm": {"ε1": 2.3, "ε2": 0.03}, "interband_ε2": {"0.5 eV": 0.34, "0.75 eV": 0.18, "1 eV": 3.5, "1.25 eV": 1.5, "1.5 eV": 0.34, "2 eV": 0.01, "3 eV": 0.73, "5 eV": 0.0}, "colour_CIELAB": {"L*": 36, "a*": 1, "b*": -32, "C*": 32}, "sunlight_absorbed_by_an_opaque_piece_percent": 88, "daylight_through_a_10_nm_film_percent": 94, "absorption_of_a_small_sphere_in_water_um2_per_um3": {"400 to 700 nm": 13, "700 to 1350 nm": 6.9}, "mean_interband_ε2_from_800_to_2500_nm": 1.4}, "ground_state": {"method": "r²SCAN", "program": "dft", "energy_above_hull_meV_per_atom": 0, "magnetic_order": "ferromagnetic"}, "notes_on_the_results": {"notes": ["With the transitions between bands, the lowest plasmon lies at 0.61 eV, where the mean ε₁ rises through zero and ε₂, with the free electrons' part, is 0.23.", "Up to 8 eV, the mean ε₂ of the transitions between bands has local peaks of 4.3 at 1.1 eV and 4.1 at 2.6 eV. It is already over 1 at 0.3 eV, the lowest energy that is looked at, so no onset is given. But it falls under 1 higher up. Counting only energies below 5 eV, it stays there longest from 2.98 eV, and that stretch ends at 10.79 eV. It stays under 1 from the plasmon up to 0.84 eV, which is a clear window of 0.24 eV.", "Between 0.5 and 5 eV, a small sphere of it in water absorbs with its most prominent peak at 2.88 eV, where its cross-section for each volume is 48 μm² per μm³ and ε is −0.49 + 2.2i. The sphere's plasmon needs ε₁ near −3.5 and a small ε₂.", "The remaining notes are on the crystal's structure and ground state.", "The Zn ions lie on a symmetry axis and, by a rough count from the net moment, may have their d level partly filled. Uniform strains that split it led to no clearly lower state, but no run started from a Jahn–Teller distortion that alternates from ion to ion. So r²SCAN could have missed a gap that needs such a distortion, or an order of the orbitals or charges."]}, "run_times": {"this_property": ["r²SCAN single point with independent-particle optics (10 atoms, 1,024 k-points, 87 bands, k·p interpolation between the k-points, spin-polarised): 76 s on 4 vCPUs (Intel Xeon)."]}}